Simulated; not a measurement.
{"formula": "Ru(HF2)F3", "space_group": "C2/c", "property": "effective masses", "method": {"name": "r²SCAN+rVV10 without spin–orbit coupling or phonons, as the bare bands' conductivity masses, averaged over each edge's carriers at 300 K", "program": "The DFT code and BoltzTraP2 26.3.1"}, "notes": ["A carrier's mass is the harmonic mean over directions.", "The distance to the next band is the least at one k-point, among the states within 0.1 eV of the edge.", "The moments are held in their order, which a real crystal may have lost at 300 K. Another order, even of nearly the same energy, can halve or double a heavy mass.", "Values are capped at 50 mₑ. A heavier mass is only rough, and the interpolation's noise can make it far too light.", "The remaining notes are on the crystal's structure and ground state.", "Without a U, the gap in r²SCAN+rVV10 of a compound with moments on an open d shell can be several times too narrow.", "r²SCAN+rVV10 can choose the wrong magnetic order, or give one to a crystal that really has none."], "caution": "Some of these results are doubtful; see the notes after them.", "values": {"electron_mass_mₑ": 45, "electron_masses_by_direction_mₑ": {"at 20° from [101]": 29, "at 5° from [10−1]": "over 50", "along b": "over 50"}, "electron_density_of_states_mass_mₑ": 22, "effective_density_of_conduction_states_at_300_K_per_cm3": 2.6e+21, "distance_to_the_next_conduction_band_of_its_spin_eV": 0.0, "hole_mass_mₑ": 7.1, "hole_masses_by_direction_mₑ": {"along c": 2.7, "along b": 20, "normal to the bc plane": "over 50"}, "hole_density_of_states_mass_mₑ": 16, "effective_density_of_valence_states_at_300_K_per_cm3": 1.5e+21, "distance_to_the_next_valence_band_of_its_spin_eV": 0.0}, "structure": {"cell": {"a": 9.107, "b": 5.659, "c": 7.218, "beta": 118.06}, "sites": [["Ru", "4a", 0, 0, 0], ["H", "4e", 0, 0.3307, 0.25], ["F", "4e", 0, 0.8533, 0.25], ["F", "8f", 0.0544, 0.3136, 0.4273], ["F", "8f", 0.2223, 0.0685, 0.1568]], "relaxed_in": "r²SCAN+rVV10", "starting_structure": "a calculated one from the Alexandria database"}, "ground_state": {"method": "r²SCAN+rVV10", "program": "dft", "energy_above_hull_meV_per_atom": 17, "magnetic_order": "antiferromagnetic"}, "notes_on_the_results": {"notes": ["Electrons: 28.9 mₑ at 20° from [101], 60 at 5° from [10−1] and 63 along b, with a harmonic mean of 44.7. Their density-of-states mass, with all bands and valleys, is 22.1 mₑ. At the edge's own wavevector, the next band of its spin lies 0.07 eV higher. Among the states within 0.1 eV of the edge, that vertical distance falls to zero.", "Holes: 2.66 mₑ along c, 20.2 along b and 4700 normal to the bc plane, with a harmonic mean of 7.05. Their density-of-states mass, with all bands and valleys, is 15.6 mₑ. Two bands of one spin meet at the edge, to within 5 meV.", "The gap of these bands, 1.50 eV, is well under HSE06's, 3.32, so their edges may be other states than the real ones, or have other shapes.", "The magnetic cell is twice as large as the crystal's primitive cell. That folds the bands, so the next band can be the same one, brought from another wavevector.", "The remaining notes are on the crystal's structure and ground state.", "The ground state leaves out spin–orbit coupling, which is strong on Ru, and can change or remove the moments, and with them the order and any gap."], "on_the_method": {"known_error": "We have no test on magnets or on bands as narrow as its electrons' and holes', whose masses depend strongly on the functional, and whose real carriers often hop as small polarons."}}, "run_times": {"this_property": ["r²SCAN+rVV10 single point with band energies, 5 runs (28 atoms, 120 k-points, spin-polarised): from 10 s (bands at 1 k-point) to 81 s (bands at 320 k-points) on 16 vCPUs, summing to 3.6 min.", "BoltzTraP2, band interpolation and Boltzmann transport (28 atoms, 12 bands, 306 irreducible k-points): 5 s on 4 vCPUs (Intel Xeon).", "Together these used 58 vCPU-minutes."]}}